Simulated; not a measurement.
{"formula": "Sc2GeO5", "space_group": "C2/c", "property": "vacancy", "of": {"defect": "O vacancy", "site": ["O", "8f", 0.0319, 0.3065, 0.5466], "charge": 0}, "method": {"name": "r²SCAN supercell, relaxed in a fixed cell", "program": "dft", "known_error": "In 25 pure metals the vacancy's energy was 0.3 eV from the measured one on average and up to 1.1 eV off, and O's in twelve oxides 0.8 eV and up to 1.9; no alloy or metallic compound was checked, and of magnetic compounds only two oxides, whose O vacancies were 0.3 and 0.9 eV too high."}, "notes": ["It is in a supercell of 96 atoms that repeats every 10.5 Å.", "In the compound the chemical potential of O is at most its element's, and wherever it is lower, the vacancy costs less by as much.", "Only the neutral defect was calculated, though in a crystal with a gap a charged one may cost less.", "An element's sites are numbered in the order in which the structure lists them.", "The remaining notes are on the crystal's structure and ground state.", "The gap in r²SCAN is typically 20 to 30% too narrow, by our tests."], "caution": "The crystal's structure or ground state is in some doubt; see the notes after the results.", "values": {"formation_energy_with_its_atom_put_in_its_element_eV": 4.2, "the_same_with_no_atom_moved_eV": 5.07, "element_as": "O₂ molecules", "change_of_net_moment_muB": 0.0}, "structure": {"cell": {"a": 10.918, "b": 10.491, "c": 10.655, "beta": 93.48}, "sites": [["Sc", "8f", 0.0113, 0.1405, 0.4299], ["Sc", "8f", 0.1548, 0.3512, 0.9382], ["Sc", "8f", 0.1767, 0.3152, 0.2454], ["Ge", "4e", 0, 0.8564, 0.25], ["Ge", "8f", 0.1674, 0.3938, 0.544], ["O", "4e", 0, 0.237, 0.25], ["O", "8f", 0.0128, 0.0482, 0.6149], ["O", "8f", 0.0319, 0.3065, 0.5466], ["O", "8f", 0.1366, 0.2305, 0.7805], ["O", "8f", 0.1537, 0.4557, 0.1135], ["O", "8f", 0.1663, 0.2026, 0.075], ["O", "8f", 0.1761, 0.4536, 0.3881], ["O", "8f", 0.1971, 0.1775, 0.3962]], "relaxed_in": "r²SCAN", "starting_structure": "a calculated one from the Materials Project"}, "ground_state": {"method": "r²SCAN", "program": "dft", "energy_above_hull_meV_per_atom": 0, "magnetic_order": "none"}, "notes_on_the_results": {"notes": ["Of the sites that DFT relaxed, the cheapest is O3.", "Relaxing moves the nearest atom, Ge, by 0.31 Å inwards.", "The crystal's gap in r²SCAN is 4.94 eV, and the vacancy leaves 2.0 electrons in it, about 1.2 eV above the valence band.", "A learned potential (PET-OMat) gave DFT its first guesses, and found no other low minimum by pushing the atoms around this vacancy. From the undistorted crystal, DFT reached the same energy. Also relaxed: O8, 0.08 eV higher (its largest move is Ge's 0.30 Å and its highest filled level lies about 1.1 eV above the valence band); O5, 0.10 eV higher (its largest move is Ge's 0.38 Å and its highest filled level lies about 1.2 eV above the valence band); O4, 0.36 eV higher (its largest move is Ge's 0.29 Å and its highest filled level lies about 1.3 eV above the valence band); O2, 0.39 eV higher; O7, 0.48 eV higher. Further sites were relaxed only with that potential, which puts O1 and O6 higher, though it can misrank them.", "The remaining notes are on the crystal's structure and ground state.", "Learned potentials relaxed some other structures of this formula and put them higher, and DFT didn't calculate them, so one may still be lower."]}, "run_times": {"this_property": ["The learned potential PET-OMat, relaxations of a supercell with a vacancy (95 atoms, 8 defect positions): 4.1 min on 16 vCPUs (AMD EPYC).", "r²SCAN relaxation in a fixed cell, 9 runs (4 k-points): from 56 s to 4.6 min (both of those: 95 atoms, 6 steps) on 4 vCPUs, summing to 20 min.", "r²SCAN relaxation in a fixed cell (95 atoms, 4 k-points, 8 steps): 4 s on one H100 GPU.", "r²SCAN relaxation in a fixed cell (95 atoms, 4 k-points, 8 steps): 30 s on 16 vCPUs (AMD EPYC).", "r²SCAN single point, 26 runs: from 11 s (48 atoms, 8 k-points) to 4.4 min (95 atoms, 4 k-points, spin-polarised) on 4 vCPUs, summing to 40 min.", "r²SCAN single point, 5 runs (95 atoms, 4 k-points): from 18 s to 31 s (spin-polarised) on 16 vCPUs (AMD EPYC), summing to 1.9 min.", "Together these used 5.7 vCPU-hours and 4 s of an H100.", "Its runs, timed or not, include those on the perfect crystal, but not any shared ones behind its element's energy."]}}